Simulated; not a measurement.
{"formula": "Cu3Mo2O10", "space_group": "P2_1/c", "property": "electric field gradients and quadrupole couplings", "method": {"name": "r²SCAN", "program": "dft", "known_error": "In our tests on 74 crystals, none a known magnet or with a U, 83 quadrupole couplings lay typically 10% from the measured ones, but small ones can be far off, and in four salts with nearly degenerate d orbitals Fe's Mössbauer splittings were mostly 1.6 to 3 times too large."}, "notes": ["The gradients are for atoms at rest. Vzz is the tensor's principal value of largest size. A coupling is the size of eQVzz/h, for the isotope's tabulated quadrupole moment Q (Stone, IAEA, INDC(NDS)-0833, 2021). A site's number counts its element's sites in the structure's order.", "The gradients are those of the magnetic state, whose order, uneven filling of the orbitals or slight distortion can give a site a gradient or an asymmetry that the structure's symmetry forbids. Where it makes a site's atoms differ, the largest is given. An NQR line leaves out the hyperfine field of that order, which would split it.", "The remaining notes are on the crystal's structure and ground state.", "r²SCAN can choose the wrong magnetic order, or give one to a crystal that really has none."], "caution": "The crystal's structure or ground state is in some doubt; see the notes after the results.", "structure": {"cell": {"a": 5.393, "b": 13.6, "c": 7.559, "beta": 131.73}, "sites": [["Cu", "2a", 0, 0, 0], ["Cu", "4e", 0.3392, 0.0702, 0.5388], ["Mo", "4e", 0.4766, 0.6535, 0.4266], ["O", "4e", 0.0961, 0.6141, 0.1485], ["O", "4e", 0.1831, 0.1229, 0.056], ["O", "4e", 0.2476, 0.5181, 0.8154], ["O", "4e", 0.4696, 0.0928, 0.8413], ["O", "4e", 0.4779, 0.7213, 0.9566]], "relaxed_in": "r²SCAN", "starting_structure": "a calculated one from the Alexandria database"}, "values": {"sites": {"Cu1": {"Vzz_1e21_V_per_m2": -11.5, "asymmetry": 0.24, "Vzz_axis": "at 88° to its shortest bond (to O)", "isotope": "63Cu", "quadrupole_coupling_size_MHz": 61.1, "highest_NQR_line_MHz": 30.9}, "Cu2": {"Vzz_1e21_V_per_m2": -15.8, "asymmetry": 0.17, "Vzz_axis": "at 78° to its shortest bond (to O)", "isotope": "63Cu", "quadrupole_coupling_size_MHz": 83.9, "highest_NQR_line_MHz": 42.1}, "Mo": {"Vzz_1e21_V_per_m2": 2.57, "asymmetry": 0.55, "isotope": "95Mo", "quadrupole_coupling_size_MHz": 1.36, "highest_NQR_line_MHz": 0.389}, "O1": {"Vzz_1e21_V_per_m2": 6.92, "asymmetry": 0.42, "isotope": "17O", "quadrupole_coupling_size_MHz": 4.28, "highest_NQR_line_MHz": 1.24}, "O2": {"Vzz_1e21_V_per_m2": 7.98, "asymmetry": 0.42, "isotope": "17O", "quadrupole_coupling_size_MHz": 4.94, "highest_NQR_line_MHz": 1.44}, "O3": {"Vzz_1e21_V_per_m2": -12.6, "asymmetry": 0.14, "isotope": "17O", "quadrupole_coupling_size_MHz": 7.81, "highest_NQR_line_MHz": 2.33}, "O4": {"Vzz_1e21_V_per_m2": 5.26, "asymmetry": 0.48, "isotope": "17O", "quadrupole_coupling_size_MHz": 3.26, "highest_NQR_line_MHz": 0.938}, "O5": {"Vzz_1e21_V_per_m2": 2.36, "asymmetry": 0.76, "isotope": "17O", "quadrupole_coupling_size_MHz": 1.46, "highest_NQR_line_MHz": 0.402}}}, "ground_state": {"method": "r²SCAN", "program": "dft", "energy_above_hull_meV_per_atom": 65, "magnetic_order": "ferromagnetic", "kind_of_order_is_decided_in_this_method": false}, "notes_on_the_results": {"notes": ["By Löwdin's projections, Cu1's d orbitals hold 9.14 electrons, and dxy + dx²−y² − (dxz + dyz)/2 − dz² is −0.66, with z along the axis of Vzz; Cu2's d orbitals hold 9.16 electrons, and dxy + dx²−y² − (dxz + dyz)/2 − dz² is −0.63, with z along the axis of Vzz. These counts move charge from anions to cations, so they compare only between sites with like neighbours, and to about 0.03 electron. A positive imbalance makes Vzz more positive, but uneven p orbitals, which aren't counted, often outweigh it.", "The remaining notes are on the crystal's structure and ground state.", "The magnetic order is undecided, since the lowest states are too close to rank with confidence.", "The gap depends on the order: in r²SCAN and on the same k-points, another state, with opposed spins and no net moment, has a gap that is 0.15 eV wider.", "In r²SCAN, a gap as narrow as this crystal's is often half the real one, or less."]}, "run_times": {"this_property": ["r²SCAN single point with electric field gradients (30 atoms, 120 k-points, spin-polarised): 78 s on 16 vCPUs (AMD EPYC).", "r²SCAN single point (30 atoms, 120 k-points, spin-polarised): 91 s on 16 vCPUs (AMD EPYC).", "Together these used 45 vCPU-minutes."]}}